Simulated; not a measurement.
{"formula": "CaMn2PuO6", "space_group": "Cm", "property": "electric field gradients and quadrupole couplings", "method": {"name": "r²SCAN+U (U = 1.7 eV on Mn and 1 eV on Pu)", "program": "dft", "known_error": "In our tests on 74 crystals, none a known magnet or with a U, 83 quadrupole couplings lay typically 10% from the measured ones, but small ones can be far off, and in four salts with nearly degenerate d orbitals Fe's Mössbauer splittings were mostly 1.6 to 3 times too large."}, "notes": ["The gradients are for atoms at rest. Vzz is the tensor's principal value of largest size. A coupling is the size of eQVzz/h, for the isotope's tabulated quadrupole moment Q (Stone, IAEA, INDC(NDS)-0833, 2021). A site's number counts its element's sites in the structure's order.", "Spin–orbit coupling is left out, which can move the gradients at and beside Pu. In our tests it moved some heavy elements' by next to nothing, and Bi's in Bi₂Se₃ by over half.", "The gradients are those of the magnetic state, whose order, uneven filling of the orbitals or slight distortion can give a site a gradient or an asymmetry that the structure's symmetry forbids. Where it makes a site's atoms differ, the largest is given. An NQR line leaves out the hyperfine field of that order, which would split it.", "The remaining notes are on the crystal's structure and ground state.", "r²SCAN+U can choose the wrong magnetic order, or give one to a crystal that really has none."], "caution": "Some of these results are doubtful; see the notes after them.", "values": {"sites": {"Ca": {"Vzz_1e21_V_per_m2": -2.72, "asymmetry": 0.45, "isotope": "43Ca", "quadrupole_coupling_size_MHz": 2.69, "highest_NQR_line_MHz": 0.563}, "Mn": {"Vzz_1e21_V_per_m2": -0.61, "asymmetry": 0.56, "Vzz_axis": "at 37° to its shortest bond (to O)", "isotope": "55Mn", "quadrupole_coupling_size_MHz": 4.88, "highest_NQR_line_MHz": 1.39}, "Pu": {"Vzz_1e21_V_per_m2": null}, "O1": {"Vzz_1e21_V_per_m2": 6.91, "asymmetry": 0.39, "isotope": "17O", "quadrupole_coupling_size_MHz": 4.28, "highest_NQR_line_MHz": 1.25}, "O2": {"Vzz_1e21_V_per_m2": 8.03, "asymmetry": 0.56, "isotope": "17O", "quadrupole_coupling_size_MHz": 4.97, "highest_NQR_line_MHz": 1.41}, "O3": {"Vzz_1e21_V_per_m2": 7.2, "asymmetry": 0.49, "isotope": "17O", "quadrupole_coupling_size_MHz": 4.46, "highest_NQR_line_MHz": 1.28}, "O4": {"Vzz_1e21_V_per_m2": 7.03, "asymmetry": 0.53, "isotope": "17O", "quadrupole_coupling_size_MHz": 4.35, "highest_NQR_line_MHz": 1.24}}}, "structure": {"cell": {"a": 7.658, "b": 7.644, "c": 5.384, "beta": 134.63}, "sites": [["Ca", "2a", 0, 0, 0], ["Mn", "4b", 0.0113, 0.2507, 0.5115], ["Pu", "2a", 0.5265, 0, 0.032], ["O", "2a", 0.1075, 0, 0.609], ["O", "2a", 0.426, 0, 0.4158], ["O", "4b", 0.2561, 0.3016, 0.0112], ["O", "4b", 0.2575, 0.3001, 0.5036]], "relaxed_in": "r²SCAN+U (U = 1.7 eV on Mn and 1 eV on Pu)", "starting_structure": "a calculated one from the Alexandria database"}, "ground_state": {"method": "r²SCAN+U", "program": "dft", "energy_above_hull_meV_per_atom": 97, "magnetic_order": "ferromagnetic", "kind_of_order_is_decided_in_this_method": false}, "notes_on_the_results": {"notes": ["In 10²¹ V/m², Vzz comes out as −27.0 (asymmetry 0.07) at Pu. That isn't given as a value, since the f shell may be partly filled, and this calculation can't be relied on for which of its orbitals are filled.", "At Mn, a coarser mesh of k-points changes the gradient by 6%.", "By Löwdin's projections, Mn's d orbitals hold 5.04 electrons, and dxy + dx²−y² − (dxz + dyz)/2 − dz² is +0.01, with z along the axis of Vzz. These counts move charge from anions to cations, so they compare only between sites with like neighbours, and to about 0.03 electron. A positive imbalance makes Vzz more positive, but uneven p orbitals, which aren't counted, often outweigh it.", "At Ca, O1, O2, O3 and O4, a coarser mesh of k-points may change the gradient by up to a quarter, or by 0.04 × 10²¹ V/m² where it is small.", "The remaining notes are on the crystal's structure and ground state.", "The crystal's relaxation moved far from the starting structure.", "The crystal's relaxation began in space group R3 with 10 atoms in the primitive cell, and didn't keep that symmetry.", "The ground state's moments on plutonium are the spins alone, without the orbital moments that spin–orbit coupling brings. The real moments on plutonium, and their order, may be quite different, or they may vanish.", "The magnetic order is undecided, since the states that were compared may fill their orbitals differently.", "The electrons with a U may settle in several states, and this is the lowest that a search found in this cell. An order of f orbitals can distort a crystal far more here than it really does.", "The crystal comes out as a metal with its U, which suits insulators: a U favours moments, and an order of charges or orbitals that would open a gap can be missed."]}, "run_times": {"this_property": ["r²SCAN+U single point with electric field gradients, 2 runs (10 atoms, spin-polarised): 5.5 min (12×12×12 k-mesh) and 9.6 min (15×15×15 k-mesh) on 16 vCPUs (Intel Xeon).", "r²SCAN+U single point (10 atoms, 9×9×9 k-mesh, spin-polarised): 2.4 min on 16 vCPUs (Intel Xeon).", "Together these used 4.7 vCPU-hours."]}}